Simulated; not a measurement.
{"formula": "Cd4BeSe5", "space_group": "I-4", "property": "point defect", "of": {"defect": "Li on Be's site"}, "method": {"name": "HSE06 supercell at one k-point, with the atoms held where r²SCAN+rVV10 left them after a search in PBEsol, and corrected for its size", "program": "VASP 6.6.1, with our DFT code for the band gap and the permittivities, and pydefect 0.10.1 for the correction"}, "notes": ["Charges from +1 to −1 were calculated, in a supercell of 50 atoms whose images lie 11.0 Å apart. There, at one mean-value k-point, away from Γ, VASP relaxed eight defect structures with PBEsol, and then, with r²SCAN+rVV10, the best at each charge that the defect held. A relaxation stops, often at its first step in the second functional, once it is predicted to gain under 4 meV more in the first or 8 meV in the second, and that gain is counted. One that runs out of steps may have up to 50 meV left. The size correction (after Kumagai and Oba) uses a static permittivity of 9.7 to 9.8 by axis.", "This Li has no valence electron left to give once the defect's charge is −1, so at +1 the further holes are on the host's atoms. Only the nearest neighbours are listed, so longer bonds may be left out.", "The remaining notes are on the crystal's structure and ground state.", "The gap in r²SCAN+rVV10 is typically 20 to 30% too narrow, by our tests."], "caution": "Some of these results are doubtful; see the notes after them.", "structure": {"cell": {"a": 9.291, "c": 5.929}, "sites": [["Cd", "8g", 0.1036, 0.2903, 0.4995], ["Be", "2a", 0, 0, 0], ["Se", "2c", 0, 0.5, 0.25], ["Se", "8g", 0.085, 0.8198, 0.7844]], "relaxed_in": "r²SCAN+rVV10", "starting_structure": "a calculated one, made by putting other elements into a structure from the Materials Project or the Crystallography Open Database and relaxing it with the learned potential PET-OMat"}, "values": {"host_band_gap_eV": 1.97, "stable_charges": [1, -1], "further_charges_may_be_stable": true, "transition_levels": [{"charges": "+1/-1", "above_valence_band_eV": 0.15, "below_conduction_band_eV": 1.83}]}, "ground_state": {"method": "r²SCAN+rVV10", "program": "our DFT code", "energy_above_hull_meV_per_atom": 15, "magnetic_order": "none"}, "notes_on_the_results": {"notes": ["VASP then ran HSE06 on three of the defect's structures and on the perfect cell, with the atoms held. Those are the states that were stable in r²SCAN or might become so, and the hybrid hasn't tested any other charge. The valence-band top is the perfect cell's highest level, moved by r²SCAN's step from its k-point to the true top, and the gap of 2.0 eV is HSE06's by our DFT code.", "As the Fermi level rises through the gap, the defect's charge goes from +1 to −1. (+1/−1) lies 0.15 eV above the valence-band top and 1.83 eV below the conduction-band bottom. It takes more than one electron at once, but there the charge 0 lies 0.06 eV higher by a hydrogen-like estimate, so near that a negative U isn't shown.", "Counting from the valence-band top, the study from r²SCAN+rVV10's energies, in the same gap, has (0/−1) shallow, about 0.089 eV from the valence-band top by a hydrogen-like model.", "At a charge of −1, it has 4 Se at 2.44 Å, where Be had 4 Se at 2.25 Å. At a charge of +1, it has 4 Se at 2.33 to 2.48 Å, where Be had 4 Se at 2.25 Å, and lies 0.5 Å off the site, and 2 Se atoms have moved 0.6 to 0.8 Å off their sites, and two Se have formed a bond of 2.42 Å.", "In HSE06 some of the charge is in a band at a charge of 0, so that state is left out.", "These further numbers aren't settled. A state at a charge of 0 isn't counted, since some of the charge is in a band. If it is counted, then by HSE06's own states, at +1, 0 and −1, (+1/0) lies 0.03 eV above the valence-band top, and (0/−1) lies 0.26 eV above the valence-band top. The energy of so spread a hole depends on the cell. At its one k-point, the perfect crystal's highest filled level lies 0.11 eV below the valence-band top, and the hole gains up to 0.10 eV by exchange with itself.", "A charge of 0 came out stable in r²SCAN, and here its energy is only an estimate, so the level that skips it may be false."], "on_the_method": {"known_error": "Only two deep acceptors' levels were checked, which were 0.06 and 0.13 eV deeper than measured."}}, "run_times": {"this_property": ["Our DFT code, r²SCAN single point, 2 runs (10 atoms): 8 s (32 k-points) and 23 s (160 k-points) on 4 vCPUs (AMD EPYC).", "Our DFT code, r²SCAN single point with band energies, 2 runs (10 atoms, 32 k-points): 9 s (bands at 3 k-points) and 19 s (bands at 42 k-points) on 4 vCPUs (AMD EPYC).", "Our DFT code, HSE06 single point (10 atoms, 45 k-points): 55 s on 16 vCPUs (AMD EPYC).", "Our DFT code, r²SCAN single point with band energies (10 atoms, 5×5×5 k-mesh, bands at 4 k-points): 18 s on 4 vCPUs (AMD EPYC).", "Our DFT code, r²SCAN DFPT Γ-point phonons, permittivity and Born charges with their ground state (10 atoms, 81 k-points, 192-point k-mesh for the density and further k-points of its own for the field's response): 1.8 min on 16 vCPUs (AMD EPYC).", "pydefect, finite-size charge corrections, 9 runs: 2 to 4 s each on 4 vCPUs (AMD EPYC), summing to 27 s.", "Its runs, timed or not, include those on the perfect crystal, and the semilocal search for the defect's structures."]}}